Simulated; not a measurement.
{"formula": "Fe6ZnGe6", "space_group": "P6/mmm", "property": "magnetocrystalline anisotropy and orbital moments", "method": {"name": "r²SCAN with spin–orbit coupling, in the projected form, by second variation, summed by tetrahedra, without the spins' canting", "program": "dft", "known_error": "On 20 ferromagnetic metals in our tests, given their measured structures and orders, it had the measured easy direction for 16 and the anisotropy constant within a factor of two for 10, but another order can reverse its sign. r²SCAN has no unique form for spins that can tilt. On 60 random magnets with small cells, in the DFT code but with smearing, older PAW data and coarser k-meshes, the spin–orbit part in its multicollinear form, which we trust less, differed from the projected form's by a median of 21%, and had the other sign for 6."}, "notes": ["The anisotropy is for 0 K, and includes the dipolar energy. We haven't tested the orbital moments against measurements.", "The remaining notes are on the crystal's structure and ground state.", "r²SCAN puts the magnetic metals Cr, Fe and Co too low in energy beside many of their compounds, so one that has been made can seem unstable, most of all where that element is among its competing phases.", "r²SCAN can give a metal moments that are too large, or that the real one lacks, and can choose the wrong order."], "caution": "Some of these results are doubtful; see the notes after them.", "values": {"anisotropy_constant_MJ_per_m3": -0.63, "anisotropy_energy_meV_per_magnetic_atom": -0.12, "easy_plane_at_right_angles_to": "c", "direction_is_clear_of_the_k_point_error": true, "orbital_moments_μB": {"spins along c": {"Fe": 0.054}, "spins along a": {"Fe": 0.055}}}, "structure": {"cell": {"a": 5.078, "c": 8.081}, "sites": [["Fe", "6i", 0.5, 0, 0.2497], ["Zn", "1a", 0, 0, 0], ["Ge", "2c", "1/3", "2/3", 0], ["Ge", "2d", "1/3", "2/3", 0.5], ["Ge", "2e", 0, 0, 0.3266]], "relaxed_in": "r²SCAN", "starting_structure": "a guess, made by putting other elements into another crystal's structure, and relaxing or resizing it with learned potentials"}, "ground_state": {"method": "r²SCAN", "program": "dft", "energy_above_hull_meV_per_atom": 96, "magnetic_order": "antiferromagnetic"}, "notes_on_the_results": {"notes": ["In the calculated order, spins are parallel out to 2.54 Å, and opposed in all of the Fe–Fe pairs at 4.04 Å and in none at 4.40 Å. The real crystal's pattern can be another.", "Spin–orbit coupling is added to the collinear state by second variation. In r²SCAN the spin moments within atomic spheres are Fe ±2.52 μB.", "The spins lie in the plane at right angles to c. Along c they cost 0.118 meV per magnetic atom more, so K = −0.63 MJ/m³, to within about 0.06 from the k-points and how they are summed.", "In meV per magnetic atom, the energy along a less that along c is made of +0.000 from spin–orbit coupling in second variation with smearing, −0.002 from removing the smearing and −0.115 from the dipolar fields between the atoms (without a sample's shape). Half the change in each element's spin–orbit energy is Fe +0.086, Zn +0.000, Ge −0.087. That splits what two elements cause together equally between them, and would add up to the first part if second order were exact. The shares leave out what removing the smearing adds, so they are at best a rough guide to which element causes the anisotropy.", "Orbital moments are means over a site's atoms, projected on orthogonalised (Löwdin) atomic orbitals, in second variation, and positive where parallel to the atom's spin.", "The elements' parts nearly cancel, so second variation may be far off a self-consistent result.", "The dipolar part is summed over the spin density of the run without spin–orbit coupling. It leaves out each atom's field on itself, taking an atom to be all the points that lie nearest to it. With touching spheres as the atoms, it would be −0.114 meV per magnetic atom, in place of −0.115.", "In its projected form, r²SCAN sees the spin density only along the direction that is being tested, so a tilt of the spins away from that direction has no exchange field. Symmetry lets the spins cant when they lie along some of these directions. The projected form leaves out the energy of that canting, which can exceed the whole anisotropy, and reverse its sign.", "By the DFT code's own check, second variation's spin–orbit part may be off even in sign, through terms of higher order in the coupling or too coarse a k-mesh.", "The finest k-mesh has 2,560 points. The directions' energies are summed on it by tetrahedra, which have no smearing but converge more slowly with the k-mesh. The density, the spin and orbital moments and the elements' shares have a Gaussian smearing of 0.1 eV. The PAW data and the cutoff, of 561 eV, are the defaults of the DFT code."]}, "run_times": {"this_property": ["r²SCAN single point (13 atoms, 320 k-points, spin-polarised): 29 s on 4 vCPUs (Intel Xeon).", "NumPy and SciPy, dipolar sum over the spin density: 6 s on 4 vCPUs (Intel Xeon).", "r²SCAN single point with force-theorem magnetic anisotropy, continued from the converged state (13 atoms, 320 k-points, 2,560-point k-mesh for the non-self-consistent bands, spin-polarised): 4.1 min on 4 vCPUs (Intel Xeon).", "Together these used 19 vCPU-minutes."]}}